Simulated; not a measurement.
{"step": "Rh(CH2CHCH2)(CO)2* → Rh(CH2CHCH)(CO)2* + H*", "covered_by": "Si*, 20 in the cell, or 12.6 a nm²", "face": "MnP-type RhSi(011)", "about": "Part of a network of reactions for the thermal atomic layer deposition of RhSi on itself. The slab was cut from the crystal at rev-vdW-DF2's lattice (a = 5.570, b = 3.107, c = 6.393 Å), and is 7.0 Å thick, with its lowest 50% of atoms held and Si outermost. In rev-vdW-DF2 it had the lowest surface energy of 38 endings of 9 low-index faces that aren't polar, each in its smallest cell, at chemical potentials midway between those of the film's equilibria with its two neighbouring solids. In rev-vdW-DF2's tests of this slab with Cl, CO and an adatom, a finer k-mesh than the energies' moved an energy of adsorption by up to 0.02 eV (1.2%), and more held layers by 0.05 eV (3.8%), where the percentages are of those energies' mean size. The film is taken to be this form of the crystal, though it may grow in another, or be amorphous.", "method": "Plane-wave PAW DFT in our DFT code. rev-vdW-DF2 made the structures and vibrations, from starts that learned potentials proposed, and r²SCAN+rVV10, optB88-vdW and RPBE are single points on those structures. optB88-vdW is close kin to rev-vdW-DF2, so their agreement shows little. RPBE has no dispersion, so it binds large fragments too weakly, to the slab and to each other. A star marks what is adsorbed. Energies are electronic, with no zero-point energy unless they say so. PET-MAD ran with D3 dispersion. The slab is Rh48Si48, with its lowest 48 atoms held, in a cell of 1.58 nm² by 25 Å, with a dipole correction. Its k-mesh is 2×2 shifted for structures and 2×2 shifted for energies, which are extrapolated from a Gaussian smearing of 0.2 eV. Each energy had a search for lower electronic states. rev-vdW-DF2's also tested for a magnet, and the other methods have spin only where it found one. In a bond or a structure the slab's atoms are marked (s) and the layer's (l), and z is from the slab's highest atom under the layer alone. Atoms count as bonded within 1.22 times the sum of their covalent radii plus 0.1 Å, and hollows of different stacking aren't told apart. Wavenumbers are with the slab held still, so by the reduced mass the stretch of a bond to one of its atoms is too low, by up to about half where that atom is much the lighter. The layer is held still too, so the stretch of a heavy atom's bond to one of its light atoms can be several times too low. The layer serves as the surface. Its atoms stay near their places in the lowest arrangement found in which all touch the slab, and none of the slab's moves by over about 1.8 Å. Each energy is taken against that layer alone. Whatever the equation names is added to the whole layer. Whether such a layer would form, or last at a process's temperature, isn't tested here. Each reactant and product is at its lowest found, in a cell of its own with the whole layer.", "the_layer_alone_in_rev-vdW-DF2": {"copies_by_their_bonds": {"Si to 2 Rh and 1 Si": 8, "Si to 1 Rh and 1 Si": 7, "Si to 1 Si": 3, "Si to 2 Rh": 1, "Si to 1 Rh and 2 Si": 1}, "contacts_of_bonding_length_between_copies": {"Si–Si": 27}}, "search": "The learned potential PET-MAD began 18 scans and 40 guesses with the bonds half made, and refined the lowest. DFT tried 1 of its lowest paths, and a lower one may exist. Moves between sites are taken to be faster than the step.", "known_errors": ["Against 15 barriers of small molecules on Ru, Rh, Ir and NiAl, derived from measurements (three are those of functionals that match molecular beams, one of them RPBE), the mean absolute error was 0.41 eV (46% of the mean size) in rev-vdW-DF2, 0.50 (55%) in r²SCAN+rVV10, 0.35 (39%) in optB88-vdW and 0.16 (18%) in RPBE. On average rev-vdW-DF2 put the 7 from the gas 0.56 eV (77%) too low, the 5 splittings on the surface 0.29 eV (31%) too low and the 3 recombinations 0.28 eV (22%) too high. In rev-vdW-DF2, 29 differences between them of over 0.2 eV (0.87 on average) were 58% off, and 86% had the right sign. So rev-vdW-DF2 missed our pass mark (0.2 eV and 25%, with differences under 50% off and 85% right in sign). RPBE met it. Trends between faces are barely tested. No measured case had a halogen, a precursor or a large ligand, or was on Mo or a silicide.", "In all 26 whole reactions that were checked against tabulated enthalpies (of metal halides, carbonyls and RuO₄), all four methods put the way from the gaseous precursor to the film too far uphill, by a mean 1.6 to 1.9 eV a molecule (47% to 57% of the mean size). Their spread doesn't show this error, and how it's shared among the steps is unknown.", "That check is of clean faces. Among spectators only two values were checked, water's binding among O on Ru and CO's barrier to burning among O on Rh (with 0.44 of a layer, against the measured 0.5), and the mean absolute error was 0.18 eV (20% of the mean size) in rev-vdW-DF2, 0.33 (37%) in r²SCAN+rVV10, 0.18 (21%) in optB88-vdW and 0.27 (30%) in RPBE. These are too few for a pass.", "A lower arrangement may exist. A fragment that is no step's reactant has seldom had such a start.", "Of 161 random states and tops on covered faces, a search twice as long from another seed found one lower by over 0.1 eV for 29 (18%), by 1.12 eV at most, and only a higher one for 25. It found one for 1 of the 2 that had none.", "In 14 random cases with no spin in the narrower cells, VASP's r²SCAN+rVV10 gave the saddles' heights over their two ends within 0.008 eV of this program's on average (1.0% of their mean size), and 0.04 eV at worst."], "outcome": "The top is a saddle that was converged on DFT's forces, with a negative curvature along its mode. DFT relaxations from its two sides gave the structures before and after it. Those could stop at 0.05 eV/Å, so either may be a shelf and no true minimum.", "top_above_the_reactants_eV": {"covered": {"rev-vdW-DF2": 1.23, "r²SCAN+rVV10": 1.16, "optB88-vdW": 1.2, "RPBE": 1.39, "range": "0.23 eV, 18% of their mean size (0.07 eV without RPBE)"}}, "top_above_the_free_molecule_eV": {"covered": {"rev-vdW-DF2": -0.69, "r²SCAN+rVV10": -0.99, "optB88-vdW": -0.76, "RPBE": 0.78, "range": "1.77 eV, 220% of their mean size (0.30 eV without RPBE)", "signs": "differ, but only by RPBE's"}}, "rates": {"about": "By transition-state theory, at kT/h over the highest in free energy of the top and the two sides, with no tunnelling, diffusion or count of equivalent paths. Where two fragments meet, a constant is per site, and is to be multiplied by both coverages. The adsorbate's atoms vibrate harmonically on a rigid slab, with imaginary modes and those under 50 cm⁻¹ raised to that, which understates the entropy of what is loosely bound. They leave out the layer's own vibrations and the entropy of its arrangements. The products apart have no energy here, so no rise to them is counted.", "°C": [200, 300, 400], "forward": {"rev-vdW-DF2_zero_point_change_to_the_top_eV": -0.16, "rev-vdW-DF2_prefactor_over_the_top_at_300_°C_per_s": "4.6e+12", "log10_rate_constant_per_s": {"rev-vdW-DF2": [1.3, 3.3, 4.8], "r²SCAN+rVV10": [2.0, 3.9, 5.3], "optB88-vdW": [1.6, 3.6, 5.0], "RPBE": [-0.4, 1.9, 3.6], "range": [2.4, 2.0, 1.7], "range_without_RPBE": [0.7, 0.6, 0.5]}}, "from_the_gas": {"about": "Of an ideal gas that is trapped at every collision, and then either leaves or takes this step, on 15 sites a nm².", "collisions_per_site_and_s_at_10_Pa": [5700.0, 5200.0, 4800.0], "log10_chance_per_collision": {"rev-vdW-DF2": [0.0, 0.0, -0.1], "r²SCAN+rVV10": [0.0, 0.0, 0.0], "optB88-vdW": [0.0, 0.0, 0.0], "RPBE": [-12.7, -11.4, -10.4], "range": [12.7, 11.4, 10.4], "range_without_RPBE": [0.0, 0.0, 0.1]}}}, "in_rev-vdW-DF2": {"apart": {"Rh(CH2CHCH2)(CO)2*": "Rh to 2 Si; C to 1 Si", "H*": "H to 1 Si"}, "along_the_path": {"before": {"eV_against_the_top_on_the_structures_mesh": -1.11, "parting_C2–H4_Å": 1.1, "bonded": "Rh to 3 Si; C to 1 Si"}, "top": {"eV_against_the_top_on_the_structures_mesh": 0.0, "parting_C2–H4_Å": 1.44, "bonded": "Rh to 2 Si; C to 1 Si; H to 1 Si"}, "after": {"eV_against_the_top_on_the_structures_mesh": -0.58, "parting_C2–H4_Å": 2.6, "bonded": "Rh to 2 Si; C to 1 Si; H to 1 Si"}}, "at_the_top": {"bonds_to_the_slab_Å": {"Rh1–Si(l)": [2.45, 2.48], "C2–Si(l)": [1.89], "H4–Si(l)": [1.69]}, "own_bonds_Å": {"Rh1–C5": 2.27, "C2–C5": 1.45, "Rh1–C7": 2.21, "C5–C7": 1.43, "Rh1–C10": 1.9, "C10–O11": 1.15, "Rh1–C12": 1.92, "C12–O13": 1.15}, "bader_charge_e": -1.17, "bader_charges_e": {"Rh1": 0.16, "C2": -0.67, "C5": -0.07, "C7": -0.14, "C10": 0.96, "O11": -1.12, "C12": 0.94, "O13": -1.13}, "work_function_eV": {"the_layer_alone": 4.66, "with_it": 4.51}, "wavenumbers_cm-1": "729i 33 43 61 71 74 101 127 144 215 309 329 362 383 422 428 448 463 477 504 622 718 752 841 909 935 967 1018 1129 1186 1246 1366 1436 1966 2000 2993 3001 3054 3103", "structure_Å": "Rh1 0.00 0.00 3.39; C2 2.23 1.54 3.11; H3 2.16 2.56 3.52; H4 3.56 1.64 2.57; C5 2.12 0.47 4.07; H6 2.24 0.68 5.14; C7 2.01 -0.88 3.62; H8 2.07 -1.68 4.36; H9 2.44 -1.14 2.65; C10 -0.78 -1.42 4.39; O11 -1.28 -2.33 4.90; C12 -1.28 1.37 3.85; O13 -2.04 2.16 4.19; Si(l) -0.88 -0.49 1.16; Si(l) 1.24 1.10 1.55; Si(l) 4.87 1.77 1.50"}}, "notes": ["The two faces' tops are bound in unlike ways, so their difference includes a change of path."], "doubts": ["Some of these results are doubtful; see the notes after them."], "notes_on_the_results": {"doubts": ["In rev-vdW-DF2 1 of 5 starts of Rh(CH2CHCH2)(CO)2* didn't stay as they were. The lowest of those became Rh(CO)2* + CH2CHCH2*, 0.10 eV above the given state, which may be short-lived.", "The top moves an atom of the slab or the layer by 1.14 Å, so it doesn't simply lie on the face as that was cut."]}, "run_times": ["a search for a fragment's layers with the learned potential PET-MAD (132 atoms): 6,828 s on 16 vCPUs (AMD EPYC).", "anneals by molecular dynamics, and relaxations with a learned potential, and not DFT (116 atoms): 104 s on one shared H100.", "relaxations with a learned potential, and not DFT (116 atoms): 1 s on one shared H100.", "rev-vdW-DF2 relaxation of a slab in our DFT code, 5 runs (116 atoms): 104 to 394 s each on 16 vCPUs (AMD EPYC, Intel Xeon).", "rev-vdW-DF2 single point on a slab in our DFT code, with a search for lower electronic states, 4 runs (116 to 129 atoms): 42 to 468 s each on 16 vCPUs (AMD EPYC, Intel Xeon).", "a search for a fragment's poses with the learned potential PET-MAD (129 atoms): 1,900 s on 16 vCPUs (AMD EPYC).", "a search for a step's saddles with the learned potential PET-MAD (129 atoms): 2,644 s on 16 vCPUs (AMD EPYC).", "rev-vdW-DF2 search for a saddle and its ends in our DFT code, with the learned potential PET-MAD choosing the steps (129 atoms): 1,367 s on 16 vCPUs (Intel Xeon).", "r²SCAN+rVV10 single point on a slab in our DFT code, with a search for lower electronic states, 2 runs (116 to 129 atoms): 230 to 243 s each on 16 vCPUs (AMD EPYC, Intel Xeon).", "optB88-vdW single point on a slab in our DFT code, with a search for lower electronic states, 2 runs (116 to 129 atoms): 49 to 87 s each on 16 vCPUs (AMD EPYC, Intel Xeon).", "RPBE single point on a slab in our DFT code, with a search for lower electronic states, 2 runs (116 to 129 atoms): 36 to 55 s each on 16 vCPUs (AMD EPYC, Intel Xeon).", "rev-vdW-DF2 force constants of an adsorbate by finite differences in our DFT code, 3 runs (129 atoms): 1,006 to 2,238 s each on 16 vCPUs (Intel Xeon)."]}